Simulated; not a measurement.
{"formula": "TlMn2Se4", "space_group": "P2/m", "property": "Bader charges", "method": {"name": "r²SCAN+rVV10, with Bader's analysis of the density", "program": "our DFT code", "known_error": "In our tests on over 100 crystals, our DFT code's and VASP's mean charges of an element differed by 0.01 e in the median, and by about 0.3 e at most, in perchlorates, where our DFT code's match a calculation with all the electrons."}, "notes": ["A Bader charge is not an oxidation state: in a salt it's usually smaller, and in an alloy it also counts how the atoms share the space.", "Our own script averages the atoms' charges, and gives any maximum of the density on a bond between two like atoms of a non-metal or metalloid to those atoms.", "Electrons between the atoms, as in an electride, count as an atom's unless the density has a maximum there.", "The values leave out spin–orbit coupling.", "The remaining notes are on the crystal's structure and ground state.", "Without a U, r²SCAN+rVV10 can turn an insulating sulfide or selenide with moments into a metal, as r²SCAN did GaV₄S₈ in our tests, though most such metals had no gap in HSE06 either.", "r²SCAN+rVV10 can give a metal moments that are too large, or that the real one lacks, and can choose the wrong order."], "values": {"mean_charges_e": {"Tl": 0.57, "Mn": 1.18, "Se": -0.73}, "mean_basin_volumes_Å3": {"Tl": 31.4, "Mn": 10.6, "Se": 29.5}}, "structure": {"cell": {"a": 6.271, "b": 3.653, "c": 7.691, "beta": 90.49}, "sites": [["Tl", "1a", 0, 0, 0], ["Mn", "1c", 0, 0, 0.5], ["Mn", "1h", 0.5, 0.5, 0.5], ["Se", "2m", 0.3325, 0, 0.3182], ["Se", "2n", 0.1691, 0.5, 0.6855]], "relaxed_in": "r²SCAN+rVV10", "starting_structure": "a calculated one from the Alexandria database"}, "ground_state": {"method": "r²SCAN+rVV10", "program": "our DFT code", "energy_above_hull_meV_per_atom": 29, "magnetic_order": "ferromagnetic"}, "notes_on_the_results": {"notes": ["The basins leave out 3% of the cell, where the density is under 0.001 electrons per bohr³."]}, "run_times": {"this_property": ["Our DFT code, r²SCAN+rVV10 single point with Bader charges (7 atoms, 512 k-points, spin-polarised): 63 s on 16 vCPUs (Intel Xeon)."]}}